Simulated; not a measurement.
{"formula": "PbTe", "space_group": "Fm-3m", "property": "relaxed structure and ground state", "method": {"name": "PBEsol", "program": "dft", "in_general": "The crystal is relaxed with density functional theory in a plane-wave PAW code, using PBEsol, a GGA functional, with spin. DFT starts from a learned potential's guess (PET-MAD or PET-OMat) where that lies near the starting structure, and from the starting structure too where the guess goes far. A few collinear magnetic orders are tried wherever a moment survives, and the relaxation keeps the starting symmetry unless such an order lowers it. All this is at 0 K, for perfectly ordered crystals, without zero-point energy, spin–orbit coupling, a Hubbard U or long-range dispersion forces.", "caveats": ["Spin–orbit coupling, which is left out, may narrow or close this gap. In our tests on 186 insulators with lead, pooled over methods from PBE and r²SCAN to hybrids and G₀W₀, it took 0.3 eV off the gap in the median, and up to 1.4."]}, "values": {"volume_Å3_per_atom": 33.42, "density_g_per_cm3": 8.32, "formation_energy_eV_per_atom": -0.366, "band_gap_eV": 0.65, "least_direct_gap_eV": 0.65, "magnetic_order": "none"}, "structure": {"cell": {"a": 6.442}, "sites": [["Pb", "4a", 0, 0, 0], ["Te", "4b", 0.5, 0.5, 0.5]], "relaxed_in": "PBEsol", "starting_structure": "a measured one from the Crystallography Open Database", "before_relaxation": {"space_group": "Fm-3m", "cell": {"a": 6.454}, "sites": [["Pb", "4a", 0, 0, 0], ["Te", "4b", 0.5, 0.5, 0.5]]}}, "measured": ["Measured at 298 K: a = 6.454 Å (Noda et al., Acta Crystallographica C, 1987; COD 9011358). The relaxed volume is 0.6% smaller."], "notes_on_the_results": {"notes": ["Relaxed PbTe: space group Fm-3m, 2 atoms in the primitive cell, 33.42 Å³ per atom, 8.32 g/cm³", "Neighbours: Pb has 6 Te at 3.22 Å [PbTe₆ octahedron]. Te has 6 Pb at 3.22 Å.", "Formation energy: −0.366 eV per atom, from fcc Pb (space group Fm-3m) and trigonal Te (space group P3_121).", "Magnetism: no moments survive from a start with parallel spins.", "Band gap (PBEsol): 0.65 eV, direct, at L. Spin–orbit coupling, which is left out, may narrow or close this gap. In our tests on 186 insulators with lead, pooled over methods from PBE and r²SCAN to hybrids and G₀W₀, it took 0.3 eV off the gap in the median, and up to 1.4."]}, "run_times": {"this_calculation": ["PBEsol single point, 2 runs (2 atoms): 1 s (8×8×8 k-mesh) and 2 s (5×5×5 k-mesh, spin-polarised) on 4 vCPUs (Intel Xeon).", "PBEsol relaxation (2 atoms, 5×5×5 k-mesh, 5 steps): 3 s on 4 vCPUs (Intel Xeon).", "PBEsol single point with band energies, 2 runs (2 atoms, 7×7×7 k-mesh): 3 s (bands at 11 k-points) and 5 s (bands at 72 k-points) on 4 vCPUs (Intel Xeon).", "Together these used 56 vCPU-seconds."]}}